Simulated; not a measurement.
{"formula": "BaAg2Pa2O7", "space_group": "Immm", "property": "relaxed structure and formation energy", "method": {"name": "r²SCAN", "program": "dft", "known_error": "On compounds of Pa to Cm in our tests, with or without rVV10, it missed over 50 measured formation enthalpies by 0.07 to 0.08 eV per atom and 147 volumes by 2.2% on average. Its competing phases and elements may have used any of our builds. Put on one zero, their energies agreed within 0.13 meV per atom in nine of ten, but about one magnetic run in fifty ended in another state."}, "notes": ["A learned potential took the relaxation's first steps, and DFT finished it. No distortion of lower symmetry was looked for, except any that an order of spins or orbitals brings, so the crystal may be unstable against one.", "The values with spin–orbit coupling rest on a further run, with no atom moved. All the others leave it out. With Pa to Cm we haven't tested the coupling's effect on the formation energy against measurement, and it can differ much between functionals and between programs.", "The hull is built from a list of measured and predicted phases of these elements, in the same method. Most of those were relaxed by a learned potential and then loosely by DFT, which in a few left the potential's cell as it was.", "In our tests the cohesive energies of 22 transition metals missed by 0.4 eV per atom on average, and a compound carries its elements' errors in proportion.", "In our tests the cohesive energies of Th to Cm missed by up to 1 eV per atom.", "A label such as O1 counts that element's sites, in the structure's order.", "Our list of phases has no other structure of this formula, so none was compared.", "Few compounds of Pa have been made, so a missing competing phase is likelier than usual.", "Protactinium has no stable isotope, so this crystal is radioactive.", "Where empty 5f levels set the gap, that in r²SCAN can be far narrower than a hybrid functional's, and we haven't tested it against measurement.", "With spin–orbit coupling a gap in r²SCAN is usually too narrow, so it needn't be nearer the real one than the gap without."], "values": {"formation_energy_eV_per_atom": -2.813, "energy_above_hull_meV_per_atom": 68, "cohesive_energy_eV_per_atom": 6.18, "band_gap_eV": 1.74, "gap_is_direct": false, "least_direct_gap_eV": 1.75, "density_g_per_cm3": 7.68, "volume_Å3_per_atom": 16.7, "magnetic_order": "none", "formation_energy_with_spin_orbit_eV_per_atom": -2.829, "band_gap_with_spin_orbit_eV": 1.6, "least_direct_gap_with_spin_orbit_eV": 1.6, "dimensions_of_bonding": 3, "is_polar": false, "nearest_neighbours_Å": {"Pa–O": 2.11, "Ag–O": 2.29, "Ba–O": 2.89}, "neighbours": {"Ag": "4 O (2 at 2.29 and 2 at 2.49 Å) and 4 Ag at 3.12 Å", "Ba": "12 O (4 at 2.89, 4 at 2.91 and 4 at 3.08 Å) [BaO₁₂ cuboctahedron]", "Pa": "6 O (1 at 2.11, 4 at 2.20 and 1 at 2.23 Å) [PaO₆ octahedron, angles 81 to 99°]", "O1": "2 Pa at 2.23 Å (180° apart) and 4 Ba at 3.08 Å", "O2 and O3": "2 Pa at 2.20 Å (163 to 164° apart) and 2 Ba at 2.89 to 2.91 Å", "O4": "1 Pa at 2.11 Å and 4 Ag (2 at 2.29 and 2 at 2.49 Å)"}, "shortest_distances_of_other_pairs_Å": {"Ag–Pa": 3.55, "Ba–Pa": 3.8}, "lowest_mixture_of_other_formulas": [{"formula": "BaPa2O6", "space_group": "P-3m1", "share_of_atoms": 0.75, "formation_energy_eV_per_atom": -3.792, "structure_is_by_analogy": true}, {"formula": "Ag2O", "space_group": "Pn-3m", "share_of_atoms": 0.25, "formation_energy_eV_per_atom": -0.148, "structure_is_from": "the Materials Project"}], "energy_above_that_mixture_meV_per_atom": 68}, "structure": {"cell": {"a": 4.347, "b": 4.357, "c": 21.162}, "sites": [["Ag", "4i", 0, 0, 0.2378], ["Ba", "2b", 0, 0.5, 0.5], ["Pa", "4j", 0.5, 0, 0.3945], ["O", "2d", 0.5, 0, 0.5], ["O", "4i", 0, 0, 0.0898], ["O", "4i", 0, 0, 0.409], ["O", "4j", 0.5, 0, 0.2949]], "relaxed_in": "r²SCAN", "before_relaxation": {"source": "a calculated one from the Alexandria database", "space_group": "Immm", "cell": {"a": 4.369, "b": 4.374, "c": 21.672}, "sites": [["Ag", "4i", 0, 0, 0.2339], ["Ba", "2b", 0, 0.5, 0.5], ["Pa", "4j", 0.5, 0, 0.3961], ["O", "2d", 0.5, 0, 0.5], ["O", "4i", 0, 0, 0.0887], ["O", "4i", 0, 0, 0.4098], ["O", "4j", 0.5, 0, 0.2981]]}}, "notes_on_the_results": {"notes": ["Through its 4 O, Ag shares edges with 4 Ag, and corners with 4 Ag (Ag–O–Ag 122 to 145°) and 4 Pa. Through its 12 O, Ba shares faces with 4 Ba and 8 Pa, and corners with 4 Ba. Through its 6 O, Pa shares faces with 4 Ba, and corners with 4 Ag and 5 Pa (Pa–O–Pa 163 to 180°).", "The formation energy is relative to fcc Ag, bcc Ba, tetragonal Pa and O₂ molecules.", "No moments survive from a start with parallel spins.", "The band gap is indirect, from a point near k = (0, 0.11, 0) to Γ. At their nearest, the two edges' k-points lie 0.16 Å⁻¹ apart. The least direct gap lies at Γ. Here k is in the reciprocal axes of the conventional cell."]}, "run_times": {"relaxation_and_ground_state": ["The learned potential PET-MAD, first guess at the structure, which DFT may not use (12 atoms): 16 s on 4 vCPUs (AMD EPYC).", "r²SCAN single point, 3 runs (12 atoms): from 8 s (35 k-points) to 32 s (64 k-points, spin-polarised) on 4 vCPUs (Intel Xeon), summing to 63 s.", "r²SCAN relaxation (12 atoms, 64 k-points, 7 steps): 23 s on 4 vCPUs (Intel Xeon).", "r²SCAN single point with band energies, 2 runs (12 atoms, 64 k-points): 12 s (bands at 17 k-points) and 17 s (bands at 69 k-points) on 4 vCPUs (Intel Xeon).", "r²SCAN+SOC single point with band energies, 2 runs (12 atoms, 35 k-points): 16 s (with a search for the band edges over many further k-points) and 28 s (bands at 11 k-points) on 16 vCPUs (Intel Xeon).", "Together these used 20 vCPU-minutes."]}}